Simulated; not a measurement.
{"formula": "Na2CrH5", "space_group": "Pnma", "property": "relaxed structure and formation energy", "method": {"name": "r²SCAN", "program": "dft", "known_error": "On compounds other than oxides and halides in our tests, it missed measured formation enthalpies by 0.06 eV per atom and volumes by 1.6% on average. Its competing phases and elements may have used any of our builds. Put on one zero, their energies agreed within 0.13 meV per atom in nine of ten, but about one magnetic run in fifty ended in another state."}, "notes": ["A learned potential took the relaxation's first steps, and DFT finished it. No distortion of lower symmetry was looked for, except any that an order of spins or orbitals brings, so the crystal may be unstable against one.", "The hull is built from a list of measured and predicted phases of these elements, in the same method. Most of those were relaxed by a learned potential and then loosely by DFT, which in a few left the potential's cell as it was.", "In our tests the cohesive energies of 22 transition metals missed by 0.4 eV per atom on average, and a compound carries its elements' errors in proportion.", "The formation energy leaves out zero-point energy, which matters with so much hydrogen.", "A label such as Na1 counts that element's sites, in the structure's order.", "The formation energy is relative to bcc Na, antiferromagnetic bcc Cr and H₂ molecules.", "Our list of phases has no other structure of this formula, so none was compared.", "r²SCAN can choose the wrong magnetic order, or give one to a crystal that really has none."], "caution": "Some of these results are doubtful; see the notes after them.", "values": {"formation_energy_eV_per_atom": -0.213, "energy_above_hull_meV_per_atom": 6, "cohesive_energy_eV_per_atom": 2.38, "band_gap_eV": 3.36, "gap_is_direct": false, "least_direct_gap_eV": 3.41, "density_g_per_cm3": 2.01, "volume_Å3_per_atom": 10.61, "magnetic_order": "antiferromagnetic", "kind_of_order_is_decided_in_this_method": true, "net_moment_μB_per_formula_unit": 0.0, "dimensions_of_bonding": 3, "is_polar": false, "nearest_neighbours_Å": {"Cr–H": 1.68, "Na–H": 2.28}, "neighbours": {"Na1": "10 H at 2.28 to 2.71 Å", "Na2": "9 H at 2.30 to 2.78 Å", "Cr": "6 H at 1.68 to 1.75 Å [CrH₆ octahedron]", "H1": "2 Cr at 1.75 Å (180° apart) and 4 Na (2 at 2.61 and 2 at 2.78 Å)", "H2 and H4": "1 Cr at 1.68 to 1.74 Å and 4 Na at 2.28 to 2.71 Å", "H3": "1 Cr at 1.69 Å and 3 Na (1 at 2.30 and 2 at 2.53 Å)"}, "shortest_distances_of_other_pairs_Å": {"Na–Cr": 3.08, "Na–Na": 3.31, "Cr–Cr": 3.51}, "lowest_mixture_of_other_formulas": [{"formula": "Na3CrH6", "space_group": "Pnma", "share_of_atoms": 0.833, "formation_energy_eV_per_atom": -0.263, "structure_is_by_analogy": true}, {"formula": "CrH2", "space_group": "I4/mmm", "share_of_atoms": 0.125, "formation_energy_eV_per_atom": -0.004, "structure_is_from": "the Materials Project"}, {"formula": "H2", "share_of_atoms": 0.042}], "energy_above_that_mixture_meV_per_atom": 6}, "structure": {"cell": {"a": 6.665, "b": 5.01, "c": 10.171}, "sites": [["Na", "4c", 0.01, 0.25, 0.2251], ["Na", "4c", 0.3516, 0.25, 0.9182], ["Cr", "4c", 0.3367, 0.25, 0.5559], ["H", "4a", 0, 0, 0], ["H", "4c", 0.2185, 0.25, 0.4028], ["H", "4c", 0.455, 0.25, 0.7029], ["H", "8d", 0.1795, 0.0108, 0.6096]], "relaxed_in": "r²SCAN", "before_relaxation": {"source": "a calculated one from the Alexandria database", "space_group": "Pnma", "cell": {"a": 6.633, "b": 5.023, "c": 10.113}, "sites": [["Na", "4c", 0.0094, 0.25, 0.2239], ["Na", "4c", 0.3467, 0.25, 0.9168], ["Cr", "4c", 0.334, 0.25, 0.5581], ["H", "4a", 0, 0, 0], ["H", "4c", 0.2152, 0.25, 0.4039], ["H", "4c", 0.4621, 0.25, 0.7031], ["H", "8d", 0.1796, 0.0077, 0.613]]}}, "notes_on_the_results": {"notes": ["Through its 10 H, Na1 shares faces with 5 Na and 3 Cr, edges with 3 Na, and corners with 6 Na and 3 Cr. Through its 9 H, Na2 shares faces with 3 Na and 2 Cr, edges with 5 Na and 2 Cr, and corners with 6 Na and 1 Cr. Through its 6 H, Cr shares faces with 5 Na, edges with 2 Na, and corners with 4 Na and 2 Cr (Cr–H–Cr 180°).", "The band gap is indirect, from Γ to the zone-boundary point k = (0, 0.5, 0). The least direct gap lies at the zone-boundary point k = (0, 0.5, 0). Here k is in the reciprocal axes of the conventional cell.", "Without a U, the gap in r²SCAN of a compound with moments on an open d shell can be several times too narrow."]}, "run_times": {"relaxation_and_ground_state": ["The learned potential PET-OMat, first guess at the structure, which DFT may not use (32 atoms): 10 s on 4 vCPUs (AMD EPYC).", "r²SCAN single point, 6 runs (32 atoms): from 21 s (36 k-points, light settings) to 48 s (36 k-points, spin-polarised) on 4 vCPUs (Intel Xeon), summing to 3.8 min.", "r²SCAN single point, 12 runs (spin-polarised): from 6 s (32 atoms, 36 k-points, light settings) to 35 s (32 atoms, 108 k-points) on 16 vCPUs (Intel Xeon), summing to 3.5 min.", "r²SCAN relaxation, 3 runs (32 atoms, 36 k-points, spin-polarised, 5 steps): 16 to 24 s each on 16 vCPUs (Intel Xeon), summing to 60 s.", "r²SCAN single point with band energies, 2 runs (32 atoms, 108 k-points, spin-polarised): 34 s (bands at 8 k-points) and 50 s (bands at 54 k-points) on 16 vCPUs (Intel Xeon).", "Together these used 1.8 vCPU-hours."]}}